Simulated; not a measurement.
{"formula": "Ca2TaWO6", "space_group": "P2_1/c", "property": "lattice thermal conductivity", "of": {"temperature_K": 300}, "method": {"name": "the phonons' Boltzmann equation with three-phonon, four-phonon and isotope scattering but none by spins, and wave-like tunnelling between branches, on forces from r²SCAN+U", "program": "The DFT code, phono3py 4.13 and FourPhonon 1.3, with our own scripts for the force constants", "known_error": "In our test of r²SCAN near 300 K on 44 crystals that are bonded in three dimensions, it lay typically 13% above single crystals' measured values and 50% above polycrystals', and one in ten was off by a factor of 2. None of those was a metal or a magnet, or held hydrogen."}, "notes": ["The crystal is taken as perfectly ordered, and any mixing of its elements on one kind of site, as in a solid solution, would usually lower the conductivity, and greatly if their masses differ widely.", "The conductivity is a mean over directions, for the perfect lattice as it is at 0 K, whether or not that survives to this temperature.", "The force constants were fitted to the forces in 36 randomly displaced supercells, with Born charges found by perturbation theory with PBEsol+U, on the crystal as relaxed in that, with a U of 6.2 eV on W.", "The strongest bonds set the cubic forces' share, which says little of a loosely held atom.", "The carriers' medians are weighted by the heat that each mode carries, and that of the free path needn't be the product of the other two. These medians follow whichever modes still carry the heat, so more scattering can raise them.", "Branches are counted from the lowest at each wavevector.", "The phonons' mesh has 315 wavevectors, and a listed mode's share of the heat is that of all its equivalent wavevectors together. The modes nearest Γ also stand for the longer waves that the mesh misses, so their shares, and those of the lowest frequencies, depend on the mesh.", "Tunnelling between branches is in the conductivity, and is left out of the shares of the heat and of the medians.", "The heat capacity and the diffusivity too are the vibrations' alone.", "Wavevectors q are in the reciprocal axes of the conventional cell.", "The values leave out spin–orbit coupling.", "The remaining notes are on the crystal's structure and ground state.", "A non-collinear magnetic order, of which none was calculated, may be lower.", "The gap in r²SCAN+U may be too narrow, but a U on Mo or W can also open a gap in a crystal that is really a metal.", "The magnetic orders were compared without spin–orbit coupling, which is strong on W, and can change which is lowest.", "r²SCAN+U can choose the wrong magnetic order, or give one to a crystal that really has none."], "caution": "The crystal's structure or ground state is in some doubt; see the notes after the results.", "structure": {"cell": {"a": 5.483, "b": 5.69, "c": 9.558, "beta": 124.64}, "sites": [["Ca", "4e", 0.266, 0.0522, 0.7528], ["Ta", "2a", 0, 0, 0], ["W", "2d", 0.5, 0, 0.5], ["O", "4e", 0.1418, 0.0389, 0.2418], ["O", "4e", 0.2481, 0.7132, 0.0568], ["O", "4e", 0.3393, 0.1934, 0.0464]], "relaxed_in": "r²SCAN+U (U = 3 eV on W)", "starting_structure": "a calculated one from the Alexandria database"}, "values": {"conductivity_W_per_m_K": 6.1, "conductivity_by_axis_W_per_m_K": {"a": 6.1, "b": 6.0, "c": 5.9}, "principal_conductivities_W_per_m_K": [5.9, 6.0, 6.3], "isotopically_pure_conductivity_W_per_m_K": 6.1, "conductivity_in_100_nm_grains_W_per_m_K": 4.3, "conductivity_by_axis_within_one_100_nm_grain_W_per_m_K": {"a": 4.4, "b": 4.3, "c": 4.1}, "frequency_below_which_heat_is_carried_in_100_nm_grains_cm-1": {"50%": 80, "90%": 266}, "percent_of_heat_by_the_lowest_three_branches_in_100_nm_grains": 61, "lattice_thermal_diffusivity_mm2_per_s": 2.3, "isochoric_heat_capacity_MJ_per_m3_K": 2.68, "heat_carriers": {"median_free_path_nm": 33, "median_speed_km_per_s": 3.1, "median_lifetime_ps": 10, "percent_of_heat_capacity_that_carries_half_the_heat": 0.77}, "frequency_below_which_heat_is_carried_cm-1": {"50%": 67, "90%": 193}, "percent_of_heat_by_frequency_cm-1": {"0 to 50": 34, "50 to 100": 41, "100 to 150": 10, "150 to 200": 5, "200 to 250": 2, "250 to 300": 2, "300 to 350": 1, "over 350": 4}, "percent_of_heat_by_branch": {"1": 25, "2": 25, "3": 22, "4": 4, "5": 4, "6": 1, "7 to 60": 19}, "modes_that_carry_the_most_heat": [{"branch": 3, "at": "q = (1/9, 0, −1/5)", "equivalent_wavevectors": 2, "frequency_cm-1": 45, "speed_km_per_s": 5.6, "lifetime_ps": 28, "percent_of_heat": 2.8}, {"branch": 3, "at": "q = (1/9, 0, 0)", "equivalent_wavevectors": 2, "frequency_cm-1": 48, "speed_km_per_s": 5.8, "lifetime_ps": 25, "percent_of_heat": 2.8}, {"branch": 3, "at": "q = (0, 1/7, 0)", "equivalent_wavevectors": 2, "frequency_cm-1": 54, "speed_km_per_s": 6.2, "lifetime_ps": 18, "percent_of_heat": 2.6}, {"branch": 3, "at": "q = (1/9, 1/7, 0)", "equivalent_wavevectors": 4, "frequency_cm-1": 73, "speed_km_per_s": 5.8, "lifetime_ps": 12, "percent_of_heat": 2.5}, {"branch": 3, "at": "q = (0, 0, 1/5)", "equivalent_wavevectors": 2, "frequency_cm-1": 57, "speed_km_per_s": 6.4, "lifetime_ps": 17, "percent_of_heat": 2.4}, {"branch": 1, "at": "q = (1/9, 0, −1/5)", "equivalent_wavevectors": 2, "frequency_cm-1": 25, "speed_km_per_s": 3.8, "lifetime_ps": 49, "percent_of_heat": 2.3}, {"branch": 2, "at": "q = (1/9, 0, 0)", "equivalent_wavevectors": 2, "frequency_cm-1": 31, "speed_km_per_s": 3.7, "lifetime_ps": 49, "percent_of_heat": 2.3}, {"branch": 3, "at": "q = (1/9, 1/7, −1/5)", "equivalent_wavevectors": 4, "frequency_cm-1": 74, "speed_km_per_s": 5.9, "lifetime_ps": 10, "percent_of_heat": 2.1}], "heat_capacity_weighted_anharmonic_linewidth_percent_of_frequency": 2.0, "cubic_forces_at_classical_thermal_displacements_percent_of_harmonic": 16, "four_phonon_percent_of_heat_carrying_phonons_scattering": 8, "tunnelling_percent_of_conductivity": 8}, "ground_state": {"method": "r²SCAN+U", "program": "dft", "energy_above_hull_meV_per_atom": 65, "magnetic_order": "antiferromagnetic"}, "notes_on_the_results": {"notes": ["The direction of the lowest principal value lies 11° from c.", "The forces are those of the antiferromagnetic state that was calculated, at 0 K. Its spins then have less symmetry than the crystal, so the fit averages the force constants over their domains, and misses the harmonic forces by 0.2%. Heat that the spins carry is left out, and so is their scattering of phonons. That scattering would lower the lattice's part, above all where the spins are disordered. In our test at 300 K, MnF₂, MnO and MnTe, and NiO and Fe₂O₃ with a U, came out at 0.7 to 1.4 times their measured conductivities, but Cr₂O₃ at 3.4 times.", "The conductivity would be 8% higher without four-phonon scattering, and unchanged in the relaxation-time approximation.", "Our own correction for the longest sound waves, which phono3py's mesh samples poorly, gives 15% of the conductivity.", "The grains' walls are taken to scatter every phonon. The conductivity in grains includes 0.51 W/(m K) of tunnelling, which was calculated again with the walls' scattering added to the modes' widths. The values by axis within one grain include tunnelling.", "Tunnelling isn't calculated again for the mean values without four-phonon scattering and with one isotope of each element, but is held at 0.51 W/(m K).", "By the fitted force constants, the lowest optical mode at Γ is 86 cm⁻¹, moving the atoms mostly along a, with 46% of its kinetic energy on Ta, 28% on W and 16% on O; and the lowest mode of the waves that double the cell, at q = (0, 0, 1/2), is 58 cm⁻¹, moving the atoms mostly along a, with 37% of its kinetic energy on Ta, 33% on W, 18% on O and 12% on Ca. A mode can be low because its atoms are heavy, so these shares needn't show which atom is held most loosely.", "A separate calculation of its harmonic spectrum, by frozen waves, found no imaginary mode at its own wavevectors.", "The remaining notes are on the crystal's structure and ground state.", "The lowest calculated mixture of competing phases rests on the fitted energy of W, with which that metal's compounds are usually off by 0.1 eV for each of its atoms, and seldom by over 0.3. Alloys and other metal-rich compounds of W are left out in r²SCAN+U, and one of them might lower the mixture.", "In rougher runs, whose k-points may differ, another magnetic order lies only 1.1 meV per W above the one that is given, and has a gap in r²SCAN+U that is about 0.3 eV narrower.", "The ground state's band edges weren't searched for again with spin–orbit coupling, so its gap with that may be too wide."]}, "run_times": {"this_property": ["Drawing of randomly displaced supercells: 2 s on 4 vCPUs (AMD EPYC).", "r²SCAN+U single point, 40 runs (spin-polarised): from 22 s (120 atoms, 2 k-points) to 3.8 min (200 atoms, 6 k-points) on 16 vCPUs, summing to 49 min.", "PBEsol+U single point, 2 runs (40 atoms, spin-polarised): 16 s (24 k-points) and 47 s (80 k-points) on 16 vCPUs (Intel Xeon).", "PBEsol+U relaxation (40 atoms, 24 k-points, spin-polarised, 5 steps): 30 s on 16 vCPUs (Intel Xeon).", "PBEsol+U single point with band energies, 3 runs (40 atoms, 80 k-points, spin-polarised): from 65 s (bands at 27 k-points) to 2.6 min (bands at 54 k-points) on 16 vCPUs (Intel Xeon), summing to 6.2 min.", "PBEsol+U DFPT permittivity and Born charges with their ground state (40 atoms, 36 k-points, further k-points of its own for the field's response, spin-polarised): 3.0 min on 16 vCPUs (Intel Xeon).", "phono3py and FourPhonon, phonon Boltzmann transport with three-phonon scattering and randomly sampled four-phonon processes, after a fit of force constants to given forces (20 atoms, 315 three-phonon q-points): 5.6 min on 16 vCPUs (AMD EPYC).", "Together these used 17 vCPU-hours."]}}